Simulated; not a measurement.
{"formula": "RbAlF4", "space_group": "P4/mmm", "property": "band gap under pressure", "method": {"name": "r²SCAN, from cells of slightly less and more volume with the shape and atoms relaxed, at 0 K", "program": "dft", "known_error": "In our tests of r²SCAN on nine mostly stiff crystals without moments, the gap's dE/d ln V was on average 1.0 eV from the measured one and its dE/dP 7 meV per GPa, though a soft crystal's error per GPa can be many times that."}, "notes": ["The remaining notes are on the crystal's structure and ground state.", "A measured crystal that otherwise matches it is reported with a distortion to a lower symmetry, which the calculated one lacks.", "The gap of a halide in r²SCAN is typically 25 to 35% too narrow, by our tests."], "values": {"gap_slope_with_pressure_meV_per_GPa": 88.3, "gap_slope_with_log_volume_eV": -5.52, "least_direct_gap_slope_with_log_volume_eV": -5.65, "hydrostatic_bulk_modulus_GPa": 62.6}, "structure": {"cell": {"a": 3.658, "c": 6.267}, "sites": [["Rb", "1a", 0, 0, 0], ["Al", "1d", 0.5, 0.5, 0.5], ["F", "2e", 0, 0.5, 0.5], ["F", "2h", 0.5, 0.5, 0.2186]], "relaxed_in": "r²SCAN", "starting_structure": "a calculated one from the Materials Project"}, "ground_state": {"method": "r²SCAN", "program": "dft", "energy_above_hull_meV_per_atom": 0, "band_gap_eV": 8.06, "magnetic_order": "none"}, "notes_on_the_results": {"notes": ["With 2% less and more volume (steps of 0.02 in ln V), and the shape and atoms relaxed, the pressure changes by +1.32 and −1.18 GPa, which is a bulk modulus of 62.6 GPa. Each 1% of volume changes a by 0.23% and c by 0.54%.", "The r²SCAN gap changes by +109 meV when squeezed and by −112 meV when stretched, so dE/d ln V is −5.52 eV and dE/dP is 88.3 meV per GPa.", "The least direct gap changes by +113 meV when squeezed and by −113 meV when stretched, so its dE/d ln V is −5.65 eV and its dE/dP is 90.3 meV per GPa."]}, "run_times": {"this_property": ["r²SCAN relaxation in a fixed cell, 5 runs (6 atoms, 400 k-points): from 7 s (1 step) to 12 s (3 steps) on 4 vCPUs, summing to 47 s.", "r²SCAN single point with band energies, 3 runs (6 atoms, 100 k-points): from 5 s to 6 s (both of those: bands at 45 k-points) on 4 vCPUs (AMD EPYC), summing to 16 s.", "Together these used 4.2 vCPU-minutes."]}}